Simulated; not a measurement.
{"formula": "La4CoCu2", "space_group": "C2/m", "property": "orbital make-up of the electronic states", "method": {"name": "r²SCAN, with Löwdin's projections of the states", "program": "our DFT code", "known_error": "In our tests on 61 crystals, our DFT code and VASP agreed within 0.05 eV on a centre and 1 point on a share nine times in ten, but another choice of orbitals often changes a share by 10 to 60% of itself, and typically moves a centre by 0.1 eV, or by 0.3 for an early metal's d and 0.7 for a metal's p."}, "notes": ["Our DFT code projects the states on free atoms' orbitals, made orthogonal by Löwdin's method, and our own script averages over energy, so counts and shares are approximate.", "The remaining notes are on the crystal's structure and ground state.", "r²SCAN puts the magnetic metals Cr, Fe and Co too low in energy beside many of their compounds, so one that has been made can seem unstable, most of all where that element is among its competing phases.", "r²SCAN can give a metal moments that are too large, or that the real one lacks, and can choose the wrong order."], "caution": "Some of these results are doubtful; see the notes after them.", "structure": {"cell": {"a": 14.185, "b": 4.399, "c": 6.255, "beta": 101.58}, "sites": [["La", "4i", 0.1494, 0, 0.8114], ["La", "4i", 0.4175, 0, 0.73], ["Co", "2a", 0, 0, 0], ["Cu", "4i", 0.237, 0, 0.388]], "relaxed_in": "r²SCAN", "starting_structure": "a calculated one from the Alexandria database"}, "values": {"filled_shells": null, "shares_at_the_fermi_level_percent": null}, "ground_state": {"method": "r²SCAN", "program": "our DFT code", "energy_above_hull_meV_per_atom": 86, "magnetic_order": "ferromagnetic", "kind_of_order_is_decided_in_this_method": false}, "notes_on_the_results": {"notes": ["A run for this analysis departs from the ground state's: a moment differs by 0.23 μB. So one of the two isn't converged, or they are in different states. For that reason its figures, which follow, don't count as the crystal's values. Filled states per atom, of the shells that this analysis covers, with their centre, and in brackets their mean energies around the 10% and the 90% mark: La 5d, 2.3 electrons at −1.60 eV (−3.59 to −0.24); La 4f, 0.2 electrons at −1.43 eV (−3.08 to −0.19); Co 3d, 8.0 electrons at −1.74 eV (−2.19 to −1.16); Cu 3d, 9.7 electrons at −3.25 eV (−3.74 to −2.58). Energies are from the Fermi level, and states are counted down to −12 eV, or −17 for La 5d. A shell may have gaps between its marks, and a little weight in a distant band can pull either one far out. The d shell of La is wide enough to take in part of its neighbours' states, so its count can be too high. The f shell of La is empty in the free atom, so what is counted in it is mixed in from other states, and depends much on the projection.", "A run for this analysis departs from the ground state's: a moment differs by 0.23 μB. So one of the two isn't converged, or they are in different states. For that reason its figures, which follow, don't count as the crystal's values. States at the Fermi level, per eV and per atom of each element: La 5d 1.099, La 4f 0.102, Co 3d 0.314 and Cu 3d 0.062. So the states there are 71% La 5d, 7% La 4f, 5% Co 3d, 2% Cu 3d and 16% in other orbitals. The d shell of La is wide enough to take in part of its neighbours' states, so its share can be too high. The f shell of La is empty in the free atom, so its share depends much on the projection. All the states, of both spins, per eV and atom: 0.889 at the Fermi level. Below it they average 0.776 over 0.3 eV and 0.818 over 1.5 eV, and above it 1.326 and 1.387. Within 1.5 eV of the Fermi level, and averaged over about 0.1 eV, that density is highest (1.65) at +1.10 eV. It is lowest (0.58) at −0.85 eV."]}, "run_times": {"this_property": ["Our DFT code, r²SCAN single point with density of states, 4 runs (7 atoms, 2,816-point k-mesh for the density of states, spin-polarised): from 2.6 min (486 k-points) to 11 min (1,521 k-points) on 16 vCPUs (AMD EPYC), summing to 25 min."]}}